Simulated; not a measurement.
{"formula": "RbCr3O8", "space_group": "C2/m", "property": "magnetocrystalline anisotropy and orbital moments", "method": {"name": "r²SCAN with spin–orbit coupling, in the projected form, by second variation", "program": "dft", "known_error": "On insulators with first-row d³ or high-spin d⁵ ions in our tests, it missed the measured anisotropy by up to 0.35 meV per magnetic atom. On eight of those in the DFT code, second variation missed by up to 0.13 meV, which was half of that crystal's measured value, and gave the wrong sign for one with a tiny anisotropy. r²SCAN has no unique form for spins that can tilt. On 60 random magnets with small cells, in the DFT code but with older PAW data and coarser k-meshes, the spin–orbit part in its multicollinear form, which we trust less, differed from the projected form's by a median of 21%, and had the other sign for 6. In the projected form, second variation came within 10% of self-consistent runs for 56 of the 58 of those that had both."}, "notes": ["These values belong to the calculated collinear order, which may well not be the real one, and another order would have others.", "In the calculated order, spins are opposed in half of the Cr1–Cr1 pairs at 5.10 Å and in all at 5.45 Å. An element's sites are numbered as they come in the structure. The real crystal's pattern can be another.", "The anisotropy is for 0 K, and includes the dipolar energy. We haven't tested the orbital moments against measurements.", "The remaining notes are on the crystal's structure and ground state.", "In our tests on oxides, the gap in r²SCAN with a U missed measured ones by 0.5 eV on average, and was about as often too wide as too narrow.", "r²SCAN+U can choose the wrong magnetic order, or give one to a crystal that really has none."], "caution": "Some of these results are doubtful; see the notes after them.", "structure": {"cell": {"a": 8.614, "b": 5.451, "c": 8.017, "beta": 95.83}, "sites": [["Rb", "2a", 0, 0, 0], ["Cr", "2c", 0, 0, 0.5], ["Cr", "4i", 0.3754, 0, 0.6953], ["O", "4i", 0.2248, 0, 0.5534], ["O", "4i", 0.323, 0, 0.8809], ["O", "8j", 0.0176, 0.2496, 0.3273]], "relaxed_in": "r²SCAN+U (U = 1 eV on Cr)", "starting_structure": "a calculated one from the Materials Project"}, "values": {"anisotropy_constant_MJ_per_m3": 0.043, "anisotropy_energy_meV_per_magnetic_atom": 0.05, "easy_axis": "[−0.40 0.15 1]", "hard_axis": "[0.16 1 0.02]", "direction_is_clear_of_the_known_error": false, "orbital_moments_μB": {"spins along [−0.40 0.15 1]": {"Cr1": -0.029}, "spins along [1 −0.41 0.57]": {"Cr1": -0.027}}}, "ground_state": {"method": "r²SCAN+U", "program": "dft", "energy_above_hull_meV_per_atom": 0, "magnetic_order": "antiferromagnetic"}, "notes_on_the_results": {"notes": ["Spin–orbit coupling is added to the collinear state by second variation. In r²SCAN the spin moments within atomic spheres are Cr1 ±2.25, Cr2 ±0.05 μB. This calculation leaves out the U, so its moments and gap differ from the ground state's. Without spin–orbit coupling, and on a rough k-mesh, the gap is about 1.6 eV.", "The easiest direction comes out as [−0.40 0.15 1]. Spins along [1 −0.41 0.57] cost 0.050 meV per magnetic atom more, and along [0.16 1 0.02], the hardest, 0.084. The barrier between the first two is K = 0.043 MJ/m³. In our tests on insulators semilocal functionals have missed by as much as this K, so which direction is easiest is in some doubt. The order has less symmetry than the crystal, and this is for the domain whose spins are reversed by the shortest step along [110] and kept by that along [1 −1 0].", "In meV per magnetic atom, the energy along [1 −0.41 0.57] less that along [−0.40 0.15 1] is made of +0.052 from spin–orbit coupling in second variation and −0.002 from the dipolar fields between the atoms (without a sample's shape). Half the change in each element's spin–orbit energy is Rb +0.000, Cr +0.054, O −0.002. That splits what two elements cause together equally between them, and would add up to the first part if second order were exact.", "Orbital moments are means over a site's atoms, projected on orthogonalised (Löwdin) atomic orbitals, in second variation, and positive where parallel to the atom's spin.", "The dipolar part is summed over the spin density of the run without spin–orbit coupling. It leaves out each atom's field on itself, taking an atom to be all the points that lie nearest to it. With touching spheres as the atoms, it would be −0.001 meV per magnetic atom, in place of −0.002.", "In its projected form, r²SCAN sees the spin density only along the direction that is being tested, so a tilt of the spins away from that direction has no exchange field.", "The finest k-mesh has 256 points, with a smearing of 0.05 eV. The directions are compared by their free energies at that smearing. The PAW data and the cutoff, of 594 eV, are the defaults of the DFT code."]}, "run_times": {"this_property": ["r²SCAN single point (24 atoms, 32 k-points, spin-polarised): 28 s on 4 vCPUs (Intel Xeon).", "NumPy and SciPy, dipolar sum over the spin density: 15 s on 4 vCPUs (Intel Xeon).", "r²SCAN single point with force-theorem magnetic anisotropy, continued from the converged state, 2 runs (24 atoms, 32 k-points, spin-polarised): 97 s and 6.7 min (256-point k-mesh for the non-self-consistent bands) on 4 vCPUs (Intel Xeon).", "Together these used 36 vCPU-minutes."]}}